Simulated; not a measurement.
{"formula": "Rb2KYbF6", "space_group": "P2_1/c", "property": "band gap", "method": {"name": "HSE06, without phonons or spin–orbit coupling", "program": "dft", "known_error": "We have no test on such magnets, and in our tests on 44 magnetic insulators of 3d metals HSE06 missed the measured gap by 0.7 eV on average."}, "notes": ["Spin–orbit coupling, which is left out, splits a partly filled f shell, and may change this gap markedly.", "Coordinates of k are in the reciprocal axes of the conventional cell.", "The remaining notes are on the crystal's structure and ground state.", "r²SCAN binds trivalent Yb too weakly, by about 0.6 eV for each Yb atom beyond its usual error, and divalent YbCl₂ by 0.4, in our tests against measurement. It also puts Yb's filled 4f levels too high, which narrows the gap of a compound of divalent Yb or closes it.", "r²SCAN can choose the wrong magnetic order, or give one to a crystal that really has none."], "caution": "The crystal's structure or ground state is in some doubt; see the notes after the results.", "structure": {"cell": {"a": 6.456, "b": 6.59, "c": 11.147, "beta": 124.99}, "sites": [["Rb", "4e", 0.2363, 0.0421, 0.7485], ["K", "2a", 0, 0, 0], ["Yb", "2d", 0.5, 0, 0.5], ["F", "4e", 0.1939, 0.1866, 0.4589], ["F", "4e", 0.2649, 0.7386, 0.4491], ["F", "4e", 0.3616, 0.0369, 0.275]], "relaxed_in": "r²SCAN", "starting_structure": "a guess, made by putting other elements into another crystal's structure, and relaxing or resizing it with learned potentials"}, "values": {"band_gap_eV": 6.81, "gap_type": "direct", "valence_top_at": "Γ", "conduction_bottom_at": "Γ", "least_direct_gap_eV": 6.81, "band_gap_with_spin_orbit_eV": null}, "ground_state": {"method": "r²SCAN", "program": "dft", "energy_above_hull_meV_per_atom": 0, "band_gap_eV": 1.22, "band_gap_with_spin_orbit_eV": 0.91, "magnetic_order": "ferromagnetic", "kind_of_order_is_decided_in_this_method": false}, "notes_on_the_results": {"notes": ["Both edges belong to the minority spin.", "The conduction bands are as low at the zone-boundary point k = (0, 0.5, 0.5), to within 0.01 eV.", "HSE06 with spin–orbit coupling isn't set up here for magnets. The change that the coupling makes in r²SCAN would leave a gap of 6.49 eV, but what it does to this partly filled shell there needn't hold in HSE06.", "The remaining notes are on the crystal's structure and ground state.", "The magnetic order is undecided, since the lowest states are too close to rank with confidence."]}, "run_times": {"this_property": ["HSE06 single point with band energies (20 atoms, 24 k-points, bands at 7 k-points, spin-polarised): 10 min on 16 vCPUs (Intel Xeon)."]}}